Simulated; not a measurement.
{"property": "core-level binding energies and their shifts (XPS)", "surface": "α-cristobalite SiO₂(101) with 4.9 single silanols per nm²", "species": "What this step leaves on the surface.", "step": "Hydrogen transfer between ligands, on α-cristobalite SiO₂(101) with 4.9 single silanols per nm²: first Hf(NEt₂)₄ binds at O–H and loses NEt₂ as HNEt₂; and in this step one grafted NEt₂ takes a hydrogen from another and leaves as HNEt₂", "equation": "O–Hf(NEt₂)₃* → O–Hf(NEt₂)(NEtCHMe)* + HNEt₂", "notation": "A star marks what is bound to the surface. The atoms before a grafted atom count the surface's hydrogens that its ligands have taken, and it may be bonded to more. NEt₂ is diethylamido.", "molecules": ["Hf(NEt₂)₄, tetrakis(diethylamido)hafnium", "HNEt₂, diethylamine"], "structure_from": "r²SCAN+rVV10 in our DFT code relaxed it, after a search with a learned potential. Nothing here shows that the step occurs, and the product may have lower forms.", "series": ["Core levels after a step on α-cristobalite SiO₂(101) with 4.9 single silanols per nm²: first M(NEt₂)₄ binds at O–H and loses NEt₂ as HNEt₂; and in this step one grafted NEt₂ takes a hydrogen from another and leaves as HNEt₂, changing the central atom M", "Core levels after a step on α-cristobalite SiO₂(101) with 4.9 single silanols per nm²: first HfL₄ binds at O–H and loses L as HL; and in this step one grafted L takes a hydrogen from another and leaves as HL, changing the ligand L"], "slab": "The slab was cut from the bulk crystal, with two sheets of tetrahedra. Its lowest layers are held at the bulk's places, and their cut bonds are capped with H. Its top was annealed with the learned potential PET-MAD-S 1.6, and r²SCAN+rVV10 then chose among several forms. Here its cell has 64 O, 32 Si, 34 H, Hf, 8 C and 2 N in all, on 1.63 nm², which makes 0.61 of the added species per nm².", "definition": "A binding energy is the energy that takes one electron out of that atom's core shell, with the other electrons relaxed and the nuclei held, as in the main line of an X-ray photoelectron spectrum (XPS). It counts from the clean face's vacuum level, with the substrate's own lines held where they are on the clean face, as spectra are aligned in practice. A measured spectrum counts from the sample's Fermi level, and so lies several eV lower, so it's the distances between the lines here, the substrate's included, that compare with one. A shift is this line less the other, so that a positive one is a higher binding energy. Its initial-state part is the change in the depth of the shell's Kohn–Sham level without a hole, and its final-state part is the rest, which is negative where the hole is better screened. Satellites, multiplets and vibrations are left out.", "method": "Plane-wave PAW DFT in VASP 6.6.1, in r²SCAN, HSE06 and PBEsol, all on that one structure, with a cutoff of 450 eV, real-space projectors, Gaussian smearing of 0.05 eV, the Γ point, and the Coulomb kernel cut off across the vacuum. The PAW files are O, Si_GW, H, Hf_sv_GW, C and N_GW. Each energy is the difference of two self-consistent total energies, with and without the hole (ΔSCF). The hole is spherical and has no spin, and the rest of the core is frozen. The runs have no spin. The electron leaves the slab. Our own classical correction turns the thin slab, with a hole in every cell, into a thick solid with one hole. It treats the hole as a charge in a layered dielectric (after Komsa and Pasquarello, Phys. Rev. Lett. 110, 095505, 2013), whose permittivity is the slab's own answer to a field in r²SCAN. With a hole the bands' fillings are held, with few or no empty bands, so VASP's warnings of too few bands and of their order are expected. The energy is minimised until a step gains under 3 meV, or for at most 16 steps (twice, if those still gain over 30), in PBEsol from the ground state's orbitals, and then in each other functional from the last one's. That aims at the state which grows out of the ground state, though where the hole pulls an empty level down, electrons can drift into it. Charges are Bader's, from critic2, and count the hole's own. They're only a rough guide to a shift, since a hole makes its atom's basin swell, and the border between two atoms of one element moves easily. So a species' gain of Bader electrons overstates what the hole draws from the slab, most of all where its atom is bonded to the surface. A bond here is a distance within about 0.4 Å of the sum of two covalent radii.", "scale": "The calculation gives only differences, so each functional is made to match one measured line of each element, which no shift depends on: Hf 4f7/2 at 14.2 eV from the Fermi level in hafnium (as given by the X-Ray Data Booklet), with HSE06 made to match r²SCAN on HfCl4 gas instead; N 1s at 405.52 eV in NH3 gas (as given by Jana and Herbert, 2023); C 1s at 290.84 eV in CH4 gas (as given by Wang and Chong, 2025); O 1s at 539.9 eV in H2O gas (as given by Ozaki et al., 2016); Si 2p3/2 at 107.1 eV in SiH4 gas (our estimate from the 107.3 eV that Ozaki et al., 2016 give for Si 2p, which we take for the doublet's centre). ", "known_errors": "Our lab check was on OH, water and small molecules on oxides, half of them on TiO₂. r²SCAN missed 14 measured shifts between two lines of one element in one sample by 0.30 eV on average, or 11% of their mean size (HSE06 by 0.31 eV and PBEsol by 0.29 eV), and by 1.1 at most, and had the right sign in 14 of the 14 of 0.2 eV or more. It missed 4 distances between lines of unlike elements by 0.34 eV on average, or 0.16% (HSE06 by 0.26 eV and PBEsol by 0.53 eV), and by 0.5 at most. That met our own marks. It had no case like this one, with such a species on this sort of substrate, so these values' errors may be larger. A transition metal's own line in a compound is less sure: r²SCAN missed 6 measured shifts of Ti, Cr, Fe and Co between gases by 0.45 eV on average, or 18% (HSE06 by 0.30 eV). The scale of Hf is set in a metallic crystal, and carries over to other materials less well. On such scales r²SCAN's binding energies of gases were off from measurements by -0.1 to +0.1 eV for Sn, -1.2 to -0.3 eV for Ti, -1.1 to -0.3 eV for Cr, +0.3 to +0.4 eV for Fe and +0.2 to +0.9 eV for Co (at most 0.3%), and no other element was tested. A distance between such a line and another element's has that error too, and shifts between like compounds should be surer. On the molecules by which we chose the PAW files, r²SCAN's shifts differed on average from those of all-electron PySCF, whose whole core relaxes, by 0.04 eV for Hf (2%; 3 molecules; 0.25 eV in the final-state part alone), 0.04 eV for N (1%; 8 molecules; 0.02 eV in the final-state part alone), 0.05 eV for C (1%; 10 molecules; 0.03 eV in the final-state part alone), 0.03 eV for O (2%; 8 molecules; 0.05 eV in the final-state part alone) and 0.18 eV for Si (7%; 6 molecules; 0.11 eV in the final-state part alone). In tests on a few insulators and semiconductors, a line moved by 0.03 eV on average and 0.16 at most with the holes twice as far apart, at the same coverage (21 holes, in PBEsol); by 0.03 eV on average and 0.10 at most with a thicker slab (9 holes, in PBEsol); by 0.01 eV on average and 0.08 at most with a finer k-mesh (15 holes, in PBEsol); by 0.03 eV on average and 0.13 at most with a cutoff of 600 eV and exact projectors (9 holes, in r²SCAN). Between our thin slabs of one compound, the distance of the substrate's own lines from each other varies by up to about 0.4 eV (0.7 in SrTiO₃). No shift of a surface species from a free molecule was checked against measurements, and such a one also has the error of the face's vacuum level. The lines are for this coverage, and include the field of the species in the other cells. In three PBEsol tests outside metals, a quarter of the coverage moved a line by 0.14 to 0.37 eV, or 14 to 27% of the species' change to the vacuum level. A line also depends on its structure: bonds 0.02 Å shorter moved one molecule's Hf 4f by 0.22 eV.", "doubts_on_the_structure": ["Each line's atom is described by its bonds in the structure that was used."], "substrate": {"about": "Its own lines are of a hole on one atom near the clean slab's middle, which is only 4 Å under its outermost atoms, moved by their initial-state shifts to the mean of that element's atoms there.", "binding_energy_eV": {"Si 2p3/2": {"r²SCAN": 108.64, "HSE06": 108.69, "PBEsol": 108.4}, "O 1s": {"r²SCAN": 537.97, "HSE06": 537.95, "PBEsol": 537.94}}, "electronic_permittivity_in_the_slab's_middle_in_r²SCAN": 2.2, "change_of_the_vacuum_level_from_the_clean_face's_in_r²SCAN_eV": -0.1}, "lines": [{"line": "Hf 4f7/2", "atom": "Hf1", "which_is": "Hf in C8H19HfN2, bonded to 2 N and C, and to 2 O of the surface", "atoms_like_it_with_itself": 1, "bond_lengths_ang": {"N": [1.94, 2.12], "C": [2.19], "surface O": [2.0, 2.27]}, "height_over_the_clean_face's_outermost_heavy_atom_ang": 1.1, "binding_energy_eV": {"r²SCAN": 20.73, "HSE06": 20.7, "PBEsol": 20.5}, "shifts": [{"from": "free Hf(NEt2)4's Hf bonded to 4 N", "eV": {"r²SCAN": 0.68, "HSE06": 0.65, "PBEsol": 0.72}, "initial-state_part_in_r²SCAN_eV": 0.93, "final-state_part_in_r²SCAN_eV": -0.25}], "in_r²SCAN": {"bader_charge_without_and_with_the_hole_e": [2.32, 2.35], "species'_gain_of_bader_electrons_with_the_hole": 0.25, "correction_for_the_hole's_images_already_included_eV": 2.24}}, {"line": "N 1s", "atom": "N2", "which_is": "N in C8H19HfN2, bonded to 2 C and Hf", "atoms_like_it_with_itself": 1, "bond_lengths_ang": {"C": [1.44, 1.47], "Hf": [1.94]}, "height_over_the_clean_face's_outermost_heavy_atom_ang": 2.7, "binding_energy_eV": {"r²SCAN": 402.33, "HSE06": 402.38, "PBEsol": 402.57}, "shifts": [{"from": "free Hf(NEt2)4's N bonded to 2 C and Hf", "eV": {"r²SCAN": -0.21, "HSE06": -0.24, "PBEsol": -0.16}, "initial-state_part_in_r²SCAN_eV": 0.25, "final-state_part_in_r²SCAN_eV": -0.46}], "in_r²SCAN": {"bader_charge_without_and_with_the_hole_e": [-1.29, -1.18], "species'_gain_of_bader_electrons_with_the_hole": 0.15, "correction_for_the_hole's_images_already_included_eV": 2.28}}, {"line": "N 1s", "atom": "N3", "which_is": "N in C8H19HfN2, bonded to 2 C and Hf", "atoms_like_it_with_itself": 1, "bond_lengths_ang": {"C": [1.48, 1.48], "Hf": [2.12]}, "hydrogen_bonds": ["accepted from O, 1.57 Å from the H"], "height_over_the_clean_face's_outermost_heavy_atom_ang": 1.7, "binding_energy_eV": {"r²SCAN": 402.95, "HSE06": 403.02, "PBEsol": 403.13}, "shifts": [{"from": "free Hf(NEt2)4's N bonded to 2 C and Hf", "eV": {"r²SCAN": 0.4, "HSE06": 0.4, "PBEsol": 0.4}, "initial-state_part_in_r²SCAN_eV": 0.8, "final-state_part_in_r²SCAN_eV": -0.4}], "in_r²SCAN": {"bader_charge_without_and_with_the_hole_e": [-1.29, -1.2], "species'_gain_of_bader_electrons_with_the_hole": 0.17, "correction_for_the_hole's_images_already_included_eV": 2.24}}, {"line": "C 1s", "atom": "C4", "which_is": "C in C8H19HfN2, bonded to 2 H, N and C", "atoms_like_it_with_itself": 3, "bond_lengths_ang": {"H": [1.09, 1.1], "N": [1.48], "C": [1.52]}, "height_over_the_clean_face's_outermost_heavy_atom_ang": 3.0, "binding_energy_eV": {"r²SCAN": 290.61, "HSE06": 290.65, "PBEsol": 290.62}, "shifts": [{"from": "free Hf(NEt2)4's C bonded to 2 H, N and C (the mean of 8 such atoms, at 290.67 eV in r²SCAN, which lie from 290.57 to 290.90)", "eV": {"r²SCAN": -0.06, "HSE06": -0.06, "PBEsol": -0.07}, "initial-state_part_in_r²SCAN_eV": 0.3, "final-state_part_in_r²SCAN_eV": -0.36}], "in_r²SCAN": {"bader_charge_without_and_with_the_hole_e": [0.35, -0.73], "species'_gain_of_bader_electrons_with_the_hole": 0.11, "range_of_the_like_atoms'_initial-state_shifts_from_this_one_eV": [-0.2, 0.14], "correction_for_the_hole's_images_already_included_eV": 2.32}}, {"line": "C 1s", "atom": "C5", "which_is": "C in C8H19HfN2, bonded to H, N, C and Hf", "atoms_like_it_with_itself": 1, "bond_lengths_ang": {"H": [1.1], "N": [1.47], "C": [1.52], "Hf": [2.19]}, "height_over_the_clean_face's_outermost_heavy_atom_ang": 2.7, "binding_energy_eV": {"r²SCAN": 288.78, "HSE06": 288.84, "PBEsol": 288.94}, "shifts": [{"from": "free Hf(NEt2)4's C bonded to 2 H, N and C (the mean of 8 such atoms, at 290.67 eV in r²SCAN, which lie from 290.57 to 290.90)", "eV": {"r²SCAN": -1.89, "HSE06": -1.87, "PBEsol": -1.75}, "initial-state_part_in_r²SCAN_eV": -0.89, "final-state_part_in_r²SCAN_eV": -1.0}], "in_r²SCAN": {"bader_charge_without_and_with_the_hole_e": [-0.02, -0.81], "species'_gain_of_bader_electrons_with_the_hole": 0.13, "correction_for_the_hole's_images_already_included_eV": 2.28}}, {"line": "C 1s", "atom": "C6", "which_is": "C in C8H19HfN2, bonded to 3 H and C", "atoms_like_it_with_itself": 4, "bond_lengths_ang": {"H": [1.09, 1.09, 1.09], "C": [1.52]}, "height_over_the_clean_face's_outermost_heavy_atom_ang": 3.2, "binding_energy_eV": {"r²SCAN": 289.84, "HSE06": 289.86, "PBEsol": 289.87}, "shifts": [{"from": "free Hf(NEt2)4's C bonded to 3 H and C", "eV": {"r²SCAN": -0.15, "HSE06": -0.15, "PBEsol": -0.11}, "initial-state_part_in_r²SCAN_eV": 0.13, "final-state_part_in_r²SCAN_eV": -0.28}], "in_r²SCAN": {"bader_charge_without_and_with_the_hole_e": [-0.01, -1.12], "species'_gain_of_bader_electrons_with_the_hole": 0.07, "range_of_the_like_atoms'_initial-state_shifts_from_this_one_eV": [-0.29, 0.27], "correction_for_the_hole's_images_already_included_eV": 2.36}}, {"line": "O 1s", "atom": "O7", "which_is": "surface O bonded to H and Si, and to Hf of the species", "atoms_like_it_with_itself": 1, "bond_lengths_ang": {"H": [0.97], "Si": [1.67], "species Hf": [2.27]}, "height_over_the_clean_face's_outermost_heavy_atom_ang": 0.0, "binding_energy_eV": {"r²SCAN": 539.65, "HSE06": 539.67, "PBEsol": 539.54}, "shifts": [{"from": "the substrate's own line", "eV": {"r²SCAN": 1.68, "HSE06": 1.72, "PBEsol": 1.59}, "initial-state_part_in_r²SCAN_eV": 1.57, "final-state_part_in_r²SCAN_eV": 0.11}], "in_r²SCAN": {"bader_charge_without_and_with_the_hole_e": [-1.47, -0.91], "correction_for_the_hole's_images_already_included_eV": 2.13}}, {"line": "O 1s", "atom": "O8", "which_is": "surface O bonded to Si, and to Hf of the species", "atoms_like_it_with_itself": 1, "bond_lengths_ang": {"Si": [1.59], "species Hf": [2.0]}, "height_over_the_clean_face's_outermost_heavy_atom_ang": -0.4, "binding_energy_eV": {"r²SCAN": 536.22, "HSE06": 536.2, "PBEsol": 536.26}, "shifts": [{"from": "the substrate's own line", "eV": {"r²SCAN": -1.75, "HSE06": -1.75, "PBEsol": -1.68}, "initial-state_part_in_r²SCAN_eV": -1.09, "final-state_part_in_r²SCAN_eV": -0.66}], "in_r²SCAN": {"bader_charge_without_and_with_the_hole_e": [-1.5, -0.85], "correction_for_the_hole's_images_already_included_eV": 2.11}}], "agreement_of_the_functionals": {"shifts_whose_sign_they_agree_on": 7, "shifts_whose_sign_they_disagree_on": 0, "other_shifts_within_0.1_eV_of_zero_in_one_or_more": 1, "their_mean_span": "0.07 eV, or 8% of the shifts' mean size"}, "clean_face's_top_atoms'_binding_energies_in_r²SCAN_eV": ["O bonded to H and Si, 0.3 Å deep: 538.52", "O bonded to 2 Si, 1.3 Å deep: 538.13", "O bonded to 2 Si, 1.9 Å deep: 538.04", "O bonded to 2 Si, 2.9 Å deep: 537.98"], "structure": {"about": "In Å, with z along the outward normal. The atoms with lines are numbered, and the rest of the species and the slab's nearest atoms follow.", "cell_ang": [[12.857, 0.0, 0.0], [-2.052, 12.692, 0.0], [0.0, 0.0, 23.0]], "atoms": ["Hf1 0.00 0.00 0.00", "N2 -0.69 -0.86 1.60", "N3 0.10 2.04 0.56", "C4 -0.34 2.44 1.91", "C5 0.67 -1.39 1.54", "C6 -3.07 -0.81 2.11", "O7 1.98 -0.27 -1.09", "O8 -1.21 -0.58 -1.48", "C 2.52 2.71 0.87", "C 1.24 2.84 0.06", "C -0.71 3.92 2.04", "H 3.32 3.27 0.40", "H 2.83 1.66 0.95", "H 2.40 3.09 1.89", "H 0.95 3.90 0.01", "H 1.43 2.56 -0.97", "H 0.43 2.20 2.66", "H -1.21 1.83 2.16", "H -1.45 4.20 1.29", "H 0.15 4.57 1.94", "H -1.14 4.10 3.03", "C -1.70 -1.33 2.50", "C 0.76 -2.90 1.35", "H -3.09 0.28 2.13", "H -3.84 -1.17 2.79", "H -3.32 -1.13 1.09", "H -1.46 -1.03 3.53", "H -1.72 -2.43 2.50", "H 1.30 -1.06 2.39", "H 1.80 -3.21 1.21", "H 0.21 -3.23 0.47", "H 0.38 -3.46 2.21", "H 2.50 -0.99 -0.72", "H -1.04 2.54 -0.40", "Si -1.50 -1.26 -2.89", "Si 2.31 0.38 -2.59", "O 0.94 1.16 -2.87", "O -1.02 -0.22 -4.06", "O -1.78 2.89 -1.05", "O -0.66 -2.64 -3.05", "O 3.57 1.37 -2.46", "O 2.53 -0.79 -3.66", "O -3.04 -1.70 -3.16", "O -0.17 4.55 -2.44", "O 2.50 -3.77 -1.44", "H 3.40 -3.83 -1.11", "O 2.36 4.68 -3.10", "O 4.15 5.73 -1.41", "Si -0.24 1.19 -4.01", "H 5.07 5.71 -1.09", "Si -1.45 3.55 -2.47"]}, "run_times": ["the ground state of a slab in VASP, in PBEsol and then r²SCAN and then HSE06, with its answer to a field (141 atoms): 1,754 s on 16 vCPUs (AMD EPYC).", "a core hole of a slab in VASP, in PBEsol and then r²SCAN and then HSE06, 8 runs (141 atoms): 889 to 1,796 s each on 16 vCPUs (AMD EPYC, Intel Xeon)."]}